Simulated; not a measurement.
{"formula": "LiAc2HS3", "space_group": "Immm", "property": "electric field gradients and quadrupole couplings", "method": {"name": "r²SCAN", "program": "dft", "known_error": "In our tests on 74 crystals, 83 quadrupole couplings of various elements lay typically 10% from the measured ones, and within 25% four times in five, though small ones can be far off."}, "notes": ["The gradients are for atoms at rest. Vzz is the tensor's principal value of largest size. A coupling is the size of eQVzz/h, for the isotope's tabulated quadrupole moment Q (Stone, IAEA, INDC(NDS)-0833, 2021). A site's number counts its element's sites in the structure's order.", "We haven't compared a gradient at Ac with measurement, so the known error doesn't cover it.", "Our tests had no ²H.", "The values leave out spin–orbit coupling.", "The remaining notes are on the crystal's structure and ground state.", "The gap in r²SCAN is typically 20 to 30% too narrow, by our tests."], "values": {"sites": {"Li": {"Vzz_1e21_V_per_m2": -0.143, "asymmetry": 0.79, "Vzz_axis": "along b (towards a neighbouring S)", "isotope": "7Li", "quadrupole_coupling_size_MHz": 0.138, "highest_NQR_line_MHz": 0.076}, "Ac": {"Vzz_1e21_V_per_m2": 12.9, "asymmetry": 0.48}, "H": {"Vzz_1e21_V_per_m2": 0.093, "asymmetry": 0.22, "isotope": "2H", "quadrupole_coupling_size_MHz": 0.0064, "highest_NQR_line_MHz": 0.0052}, "S1": {"Vzz_1e21_V_per_m2": -4.25, "asymmetry": 0.04, "isotope": "33S", "quadrupole_coupling_size_MHz": 7.13, "highest_NQR_line_MHz": 3.57}, "S2": {"Vzz_1e21_V_per_m2": -2.04, "asymmetry": 0.25, "isotope": "33S", "quadrupole_coupling_size_MHz": 3.42, "highest_NQR_line_MHz": 1.73}}}, "structure": {"cell": {"a": 4.222, "b": 4.504, "c": 15.808}, "sites": [["Li", "2a", 0, 0, 0], ["Ac", "4i", 0, 0, 0.3668], ["H", "2b", 0, 0.5, 0.5], ["S", "2d", 0.5, 0, 0.5], ["S", "4i", 0, 0, 0.175]], "relaxed_in": "r²SCAN", "starting_structure": "a calculated one, made by putting other elements into a structure from the Materials Project or the Crystallography Open Database and relaxing it with the learned potential PET-OMat"}, "ground_state": {"method": "r²SCAN", "program": "dft", "energy_above_hull_meV_per_atom": 50, "magnetic_order": "none"}, "run_times": {"this_property": ["r²SCAN single point with electric field gradients (7 atoms, 243 k-points): 16 s on 4 vCPUs (Intel Xeon)."]}}